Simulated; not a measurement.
{"formula": "MgV4O10", "space_group": "Amm2", "property": "Raman spectrum", "method": {"name": "harmonic modes at Γ, from force constants by displacements in r²SCAN+U", "program": "The DFT code, with our own scripts for the modes and their symmetries", "known_error": "In our tests on 11 magnets with a gap, ten of them with a U, half of 62 measured Raman lines were met within 1.2%, and nine in ten within 3.8%."}, "notes": ["Only a few kinds of bond are examined in naming a mode's motion, so it may also stretch others.", "The magnetic order has less symmetry than the atoms, and the modes are averaged over its domains, so any splitting that it causes is left out.", "Scattering by magnons is left out.", "The remaining notes are on the crystal's structure and ground state.", "r²SCAN+U can choose the wrong magnetic order, or give one to a crystal that really has none.", "A U can give moments to a compound with one d electron that really has none, as it does the metal SrVO₃, and VO₂, whose ions really pair."], "structure": {"cell": {"a": 11.167, "b": 3.605, "c": 10.057}, "sites": [["Mg", "2a", 0, 0, 0], ["V", "4c", 0.1509, 0, 0.3076], ["V", "4c", 0.3514, 0, 0.9044], ["O", "2a", 0, 0, 0.4083], ["O", "2b", 0.5, 0, 0.8393], ["O", "4c", 0.1218, 0, 0.1491], ["O", "4c", 0.1735, 0, 0.8719], ["O", "4c", 0.3201, 0, 0.3559], ["O", "4c", 0.3669, 0, 0.0589]], "relaxed_in": "r²SCAN+U (U = 1 eV on V)", "starting_structure": "a calculated one from the Alexandria database"}, "values": {"lines_allowed_by_symmetry": 42, "strongest_line_cm-1": null, "strongest_line_percent_of_area": null, "strongest_line_efficiency_1e-9_per_cm_per_sr": null, "total_efficiency_1e-9_per_cm_per_sr": null, "lines": [{"frequency_cm-1": 76, "symmetry": "B1", "kinetic_energy_and_motion": "V 50%, O 48%"}, {"frequency_cm-1": 78, "symmetry": "A2", "kinetic_energy_and_motion": "V 59%, O 41%"}, {"frequency_cm-1": 92, "symmetry": "A1", "kinetic_energy_and_motion": "O 48%, V 45%"}, {"frequency_cm-1": 131, "symmetry": "A2", "kinetic_energy_and_motion": "O 79%, V 21%"}, {"frequency_cm-1": 131, "symmetry": "B2", "kinetic_energy_and_motion": "O 51%, V 42%"}, {"frequency_cm-1": 144, "symmetry": "B1", "kinetic_energy_and_motion": "O 52%, V 46%"}, {"frequency_cm-1": 167, "symmetry": "A1", "kinetic_energy_and_motion": "O 69%, V 30%"}, {"frequency_cm-1": 173, "symmetry": "B1", "kinetic_energy_and_motion": "O 52%, Mg 33%"}, {"frequency_cm-1": 203, "symmetry": "B2", "kinetic_energy_and_motion": "O 91%"}, {"frequency_cm-1": 224, "symmetry": "B1", "kinetic_energy_and_motion": "O 68%, V 30%"}, {"frequency_cm-1": 233, "symmetry": "A2", "kinetic_energy_and_motion": "O 59%, V 41%"}, {"frequency_cm-1": 236, "symmetry": "B2", "kinetic_energy_and_motion": "O 67%, Mg 30%"}, {"frequency_cm-1": 243, "symmetry": "A1", "kinetic_energy_and_motion": "O 62%, V 38%"}, {"frequency_cm-1": 269, "symmetry": "B2", "kinetic_energy_and_motion": "O 69%, V 31%"}, {"frequency_cm-1": 272, "symmetry": "A2", "kinetic_energy_and_motion": "O 50%, V 50%"}, {"frequency_cm-1": 279, "symmetry": "A1", "kinetic_energy_and_motion": "O 58%, Mg 38%"}, {"frequency_cm-1": 285, "symmetry": "B2", "kinetic_energy_and_motion": "V 38%, O 34%, Mg 28%"}, {"frequency_cm-1": 296, "symmetry": "B1", "kinetic_energy_and_motion": "O 55%, Mg 25%, V 20%"}, {"frequency_cm-1": 320, "symmetry": "A1", "kinetic_energy_and_motion": "O 91%"}, {"frequency_cm-1": 335, "symmetry": "B1", "kinetic_energy_and_motion": "O 63%, Mg 25%"}, {"frequency_cm-1": 353, "symmetry": "A1", "kinetic_energy_and_motion": "O 81%"}, {"frequency_cm-1": 361, "symmetry": "B1", "kinetic_energy_and_motion": "O 56%, V 44%"}, {"frequency_cm-1": 412, "symmetry": "A1", "kinetic_energy_and_motion": "O 57%, V 31%"}, {"frequency_cm-1": 420, "symmetry": "B1", "kinetic_energy_and_motion": "O 68%, V 31%"}, {"frequency_cm-1": 426, "symmetry": "A1", "kinetic_energy_and_motion": "O 56%, Mg 26%, V 18%"}, {"frequency_cm-1": 468, "symmetry": "B1", "kinetic_energy_and_motion": "O 79%, V 21%"}, {"frequency_cm-1": 496, "symmetry": "A1", "kinetic_energy_and_motion": "O 66%, V 34%"}, {"frequency_cm-1": 527, "symmetry": "A1", "kinetic_energy_and_motion": "O 90%"}, {"frequency_cm-1": 528, "symmetry": "B2", "kinetic_energy_and_motion": "O 73%, Mg 24%"}, {"frequency_cm-1": 536, "symmetry": "B1", "kinetic_energy_and_motion": "O 91%"}, {"frequency_cm-1": 537, "symmetry": "A1", "kinetic_energy_and_motion": "O 63%, V 37%"}, {"frequency_cm-1": 538, "symmetry": "A2", "kinetic_energy_and_motion": "O 78%, V 22%"}, {"frequency_cm-1": 543, "symmetry": "B2", "kinetic_energy_and_motion": "O 81%, V 19%"}, {"frequency_cm-1": 635, "symmetry": "B1", "kinetic_energy_and_motion": "O 89%"}, {"frequency_cm-1": 655, "symmetry": "A1", "kinetic_energy_and_motion": "O 65%, V 35%"}, {"frequency_cm-1": 674, "symmetry": "A2", "kinetic_energy_and_motion": "O 92%"}, {"frequency_cm-1": 676, "symmetry": "B2", "kinetic_energy_and_motion": "O 93%"}, {"frequency_cm-1": 850, "symmetry": "B1", "kinetic_energy_and_motion": "O 85%; stretches V–O"}, {"frequency_cm-1": 975, "symmetry": "B1", "kinetic_energy_and_motion": "O 77%, V 23%; stretches V–O"}, {"frequency_cm-1": 1007, "symmetry": "A1", "kinetic_energy_and_motion": "O 77%, V 23%; stretches V–O"}, {"frequency_cm-1": 1084, "symmetry": "B1", "kinetic_energy_and_motion": "O 75%, V 25%; stretches V–O"}, {"frequency_cm-1": 1095, "symmetry": "A1", "kinetic_energy_and_motion": "O 74%, V 25%; stretches V–O"}], "optical_modes_by_where_symmetry_allows_them": {"Raman": "6A2", "Raman and infrared": "14A1 + 14B1 + 8B2"}}, "ground_state": {"method": "r²SCAN+U", "program": "dft", "energy_above_hull_meV_per_atom": 67, "magnetic_order": "antiferromagnetic"}, "notes_on_the_results": {"notes": ["The lines' areas aren't calculated. The DFT code gives a magnet's only in a GGA, and in PBEsol without a U this one has no gap, or almost none.", "A separate calculation of its harmonic spectrum, by frozen waves, found no imaginary mode at its own wavevectors.", "The remaining notes are on the crystal's structure and ground state.", "Another structure of this formula, one from the Materials Project in space group P-1, lies 47 meV per atom below the crystal."]}, "run_times": {"this_property": ["r²SCAN+U finite-difference Γ-point phonons with their ground state (30 atoms, 96 k-points, spin-polarised): 58 min on 16 vCPUs (AMD EPYC).", "PBEsol single point (30 atoms, 24 k-points, spin-polarised): 55 s on 4 vCPUs (Intel Xeon).", "Together these used 16 vCPU-hours."]}}